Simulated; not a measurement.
{"formula": "Mo6Ni6C", "space_group": "Fd-3m", "property": "electric field gradients and quadrupole couplings", "method": {"name": "r²SCAN", "program": "our DFT code", "known_error": "In our tests on 74 crystals, 83 quadrupole couplings of various elements lay typically 10% from the measured ones, and within 25% four times in five, though small ones can be far off."}, "notes": ["The gradients are for atoms at rest. Vzz is the tensor's principal value of largest size. A coupling is the size of eQVzz/h, for the isotope's tabulated quadrupole moment Q (Stone, IAEA, INDC(NDS)-0833, 2021). A site's number counts its element's sites in the structure's order."], "caution": "Some of these results are doubtful; see the notes after them.", "structure": {"origin_choice": 2, "cell": {"a": 10.827}, "sites": [["Mo", "48f", 0.4258, 0.125, 0.125], ["Ni", "16c", 0, 0, 0], ["Ni", "32e", 0.2082, 0.2082, 0.2082], ["C", "8b", 0.375, 0.375, 0.375]], "relaxed_in": "r²SCAN", "starting_structure": "a calculated one from the Materials Project"}, "values": {"sites": {"Mo": {"Vzz_1e21_V_per_m2": 4.92, "asymmetry": 0.04, "Vzz_axis": "along ⟨110⟩", "isotope": "95Mo", "quadrupole_coupling_size_MHz": 2.62, "highest_NQR_line_MHz": 0.785}, "Ni1": {"Vzz_1e21_V_per_m2": 0.06, "asymmetry": 0.0, "isotope": "61Ni", "quadrupole_coupling_size_MHz": 0.25, "highest_NQR_line_MHz": 0.125}, "Ni2": {"Vzz_1e21_V_per_m2": 0.13, "asymmetry": 0.0, "isotope": "61Ni", "quadrupole_coupling_size_MHz": 0.525, "highest_NQR_line_MHz": 0.263}, "C": {"Vzz_1e21_V_per_m2": 0.0}}}, "ground_state": {"method": "r²SCAN", "program": "our DFT code", "energy_above_hull_meV_per_atom": 0, "magnetic_order": "none"}, "notes_on_the_results": {"notes": ["Among the atoms of Mo, Vzz lies along 6 different directions.", "By Löwdin's projections, Mo's d orbitals hold 5.28 electrons, and dxy + dx²−y² − (dxz + dyz)/2 − dz² is −0.07, with z along the axis of Vzz. These counts move charge from anions to cations, so they compare only between sites with like neighbours, and to about 0.03 electron. A positive imbalance makes Vzz more positive, but uneven p orbitals, which aren't counted, often outweigh it.", "The gradient at Ni1 and Ni2 is less sure than the known error says. In our repeats of gradients over 0.3 × 10²¹ V/m² that passed our other checks, our DFT code's and VASP's sizes differed by over a quarter at 17 of 48 sites of Ni and 12 of 44 of Ir, against 4% of all others.", "At Ni1 and Ni2, a coarser mesh of k-points may change the gradient by up to a quarter, or by 0.04 × 10²¹ V/m² where it is small."]}, "run_times": {"this_property": ["Our DFT code, r²SCAN single point with electric field gradients (26 atoms, 7×7×7 k-mesh): 14 s on 16 vCPUs (AMD EPYC).", "Our DFT code, r²SCAN single point with electric field gradients (26 atoms, 6×6×6 k-mesh): 34 s on 4 vCPUs (AMD EPYC).", "Our DFT code, r²SCAN single point (26 atoms, 7×7×7 k-mesh): 17 s on 16 vCPUs (AMD EPYC).", "Together these used 11 vCPU-minutes."]}}